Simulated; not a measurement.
{"formula": "CsErS2", "space_group": "R-3m", "property": "relaxed structure and formation energy", "method": {"name": "r²SCAN+rVV10", "program": "our DFT code", "known_error": "On compounds with a large volume per atom in our tests, it missed measured formation enthalpies by 0.06 eV per atom and volumes by 1.7% on average. Its competing phases and elements may have used any of our builds. Put on one zero, their energies agreed within 0.13 meV per atom in nine of ten, but about one magnetic run in fifty ended in another state."}, "notes": ["A learned potential took the relaxation's first steps, and DFT finished it. No distortion of lower symmetry was looked for, except any that an order of spins or orbitals brings, so the crystal may be unstable against one.", "The hull is built from a list of measured and predicted phases of these elements, in the same method. Most of those were relaxed by a learned potential and then loosely by DFT, which in a few left the potential's cell as it was.", "Er is calculated as trivalent, with its 4f electrons held in the core, so their moment and levels are left out. Its PAW file is pslibrary's, regenerated with an added f projector that was set by agreement with VASP.", "Holding 4f in the core leaves false steps in formation energy from one lanthanide to the next. The energy above the hull mostly cancels these steps. A frozen 4f shell overstates the lanthanides' contraction. In our r²SCAN tests against measured cells, insulators' volumes were typically 2% too large with Pr or Nd and 1 to 2% too small with Dy to Tm, against 0.5% too large with Y, La or Lu.", "The gap in r²SCAN+rVV10 is usually too narrow, but the 4f levels that are left out, above all Pr's and Tb's, can really lie inside a wide gap, and make the real one narrower still."], "caution": "Some of these results are doubtful; see the notes after them.", "values": {"formation_energy_eV_per_atom": -2.176, "energy_above_hull_meV_per_atom": 0, "band_gap_eV": 2.41, "gap_is_direct": false, "least_direct_gap_eV": 3.03, "density_g_per_cm3": 5.41, "volume_Å3_per_atom": 27.93, "magnetic_order_without_4f_moments": "none", "dimensions_of_bonding": 3, "is_polar": false, "nearest_neighbours_Å": {"Er–S": 2.74, "Cs–S": 3.45}, "neighbours": {"Cs": "6 S at 3.45 Å", "Er": "6 S at 2.74 Å [ErS₆ octahedron, angles 86 to 94°]", "S": "3 Er at 2.74 Å and 3 Cs at 3.45 Å"}, "lowest_mixture_of_other_formulas": [{"formula": "Cs3Er7S12", "space_group": "Pmn2_1", "share_of_atoms": 0.786, "formation_energy_eV_per_atom": -2.311, "structure_is_by_analogy": true}, {"formula": "Cs2S", "space_group": "Pnma", "share_of_atoms": 0.214, "formation_energy_eV_per_atom": -1.279, "structure_is_from": "the Materials Project"}], "energy_above_that_mixture_meV_per_atom": -86}, "structure": {"cell": {"a": 4.014, "c": 24.019}, "sites": [["Cs", "3a", 0, 0, 0], ["Er", "3b", 0, 0, 0.5], ["S", "6c", 0, 0, 0.2272]], "relaxed_in": "r²SCAN+rVV10", "before_relaxation": {"source": "a calculated one from the Materials Project", "space_group": "R-3m", "cell": {"a": 4.042, "c": 24.165}, "sites": [["Cs", "3a", 0, 0, 0], ["Er", "3b", 0, 0, 0.5], ["S", "6c", 0, 0, 0.2266]]}}, "notes_on_the_results": {"notes": ["Through its 6 S, Er shares edges with 6 Er. That count leaves out Cs.", "The formation energy is relative to bcc Cs, hcp Er (taken without spin, though weak 5d moments would lower that metal by about 20 meV per atom in r²SCAN with 4f frozen) and orthorhombic S₈.", "Another structure of this formula, one built by analogy with a form of CsHoS₂, in space group P6_3/mmc, lies 3 meV per atom below the crystal, which counts as a tie, and has nearly the same volume.", "The relaxed crystal is itself among the listed phases, one from the Materials Project, and the Materials Project or the COD lists a sample in its space group.", "No moments survive from a start with parallel spins.", "The band gap is indirect, from Γ to the zone-boundary point k = (0, 0.5, 1). The least direct gap lies at the zone-boundary point k = (0, 0.5, 1). Here k is in the reciprocal axes of the conventional cell."]}, "run_times": {"relaxation_and_ground_state": ["The learned potential PET-OMat, first guess at the structure, which DFT may not use (4 atoms): 8 s on 4 vCPUs (Intel Xeon).", "Our DFT code, r²SCAN+rVV10 single point, 2 runs (4 atoms): 6 s (392 k-points) and 7 s (100 k-points, spin-polarised) on 4 vCPUs (AMD EPYC).", "Our DFT code, r²SCAN+rVV10 relaxation (4 atoms, 100 k-points, 5 steps): 7 s on 4 vCPUs (AMD EPYC).", "Our DFT code, r²SCAN+rVV10 single point with band energies, 2 runs (4 atoms, 100 k-points): 6 s (bands at 68 k-points) and 6 s (bands at 8 k-points) on 4 vCPUs (AMD EPYC).", "Together these used 2.7 vCPU-minutes."]}}